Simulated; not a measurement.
{"formula": "Sr2Pd3AuSb4", "space_group": "P-4m2", "property": "plasma frequency and Fermi velocity", "method": {"name": "r²SCAN", "program": "The DFT code and BoltzTraP2 26.3.1", "known_error": "In our tests on 28 metals, its plasma frequencies missed the measured ones by 13% in the median and were mostly too high, most of all in the magnets Fe and FeSn, at 1.7 and 2.6 times the measured."}, "notes": ["BoltzTraP2 interpolated the bands from 228 irreducible k-points. The sums over the Fermi surface are at 300 K, without spin–orbit coupling. The plasma frequency is Drude's, unscreened. All electrons are taken to have one mean free path λ, which isn't calculated. Correlations that make electrons heavier are left out."], "structure": {"cell": {"a": 4.698, "c": 10.849}, "sites": [["Sr", "2g", 0, 0.5, 0.2432], ["Pd", "1a", 0, 0, 0], ["Pd", "2g", 0, 0.5, 0.6239], ["Au", "1b", 0.5, 0.5, 0], ["Sb", "1c", 0.5, 0.5, 0.5], ["Sb", "1d", 0, 0, 0.5], ["Sb", "2g", 0, 0.5, 0.8665]], "relaxed_in": "r²SCAN", "starting_structure": "a calculated one from the Alexandria database"}, "values": {"plasma_frequency_eV": 3.98, "rms_fermi_velocity_1e5_m_per_s": 6.61, "resistivity_times_mean_free_path_1e-16_ohm_m2": 21.5, "lowest_plasma_frequency_eV": 3.23, "highest_plasma_frequency_eV": 4.31, "resistivity_times_mean_free_path_along_best_axis_1e-16_ohm_m2": 18.3, "resistivity_times_mean_free_path_along_worst_axis_1e-16_ohm_m2": 33.1}, "ground_state": {"method": "r²SCAN", "program": "dft", "energy_above_hull_meV_per_atom": 31, "magnetic_order": "none"}, "notes_on_the_results": {"notes": ["The plasma frequency is 4.31 eV in the ab plane and 3.23 along c, with a root mean square of 3.98. On their own k-mesh, these sums have 0.33 states per eV and atom at the Fermi level.", "The resistivity times λ is 18.3 × 10⁻¹⁶ Ω m² in the ab plane and 33.1 along c, with a harmonic mean of 21.5."]}, "run_times": {"this_property": ["r²SCAN single point with band energies (10 atoms, 196 k-points, bands at 40 k-points): 43 s on 4 vCPUs (AMD EPYC).", "r²SCAN single point with band energies, 4 runs (10 atoms, 196 k-points): from 17 s (bands at 98 k-points) to 45 s (bands at 320 k-points) on 16 vCPUs (AMD EPYC), summing to 2.1 min.", "BoltzTraP2, band interpolation and Boltzmann transport, 3 runs (10 atoms): from 5 s (5 bands, 40 irreducible k-points) to 6 s (6 bands, 228 irreducible k-points) on 4 vCPUs (AMD EPYC), summing to 17 s.", "Together these used 37 vCPU-minutes."]}}